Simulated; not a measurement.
{"formula": "PrB6", "space_group": "Pm-3m", "property": "relaxed structure and ground state", "method": {"name": "LAK", "program": "VASP 6.6.1", "in_general": "The crystal is relaxed with density functional theory in VASP, a plane-wave PAW code, using LAK, a meta-GGA functional, with spin. DFT starts from a learned potential's guess (PET-MAD or PET-OMat) where that lies near the starting structure, and from the starting structure too where the guess goes far. A few collinear magnetic orders are tried wherever a moment survives, and the relaxation keeps the starting symmetry unless such an order lowers it. All this is at 0 K, for perfectly ordered crystals, without zero-point energy, spin–orbit coupling, a Hubbard U or long-range dispersion forces. VASP gives the energies, forces and stresses, and our own optimiser moves the atoms and the cell, with the stress corrected for the finite cutoff.", "caveats": ["Holding 4f in the core can leave false steps in formation energy against La and Lu, which keep it in the valence. We haven't measured them in LAK. A frozen 4f shell overstates the lanthanides' contraction. In our r²SCAN tests against measured cells, insulators' volumes were typically 2% too large with Pr or Nd and 1 to 2% too small with Dy to Tm, against 0.5% too large with Y, La or Lu.", "Our PAW files hold the 4f electrons of Pr in the core, as those of a trivalent ion, so its 4f moments and levels are left out unless a method treats that shell by name."]}, "notes": ["Pr is calculated as trivalent, with its 4f electrons held in the core, so their moment and levels are left out.", "Holding 4f in the core can leave false steps in formation energy against La and Lu, which keep it in the valence. We haven't measured them in LAK. A frozen 4f shell overstates the lanthanides' contraction. In our r²SCAN tests against measured cells, insulators' volumes were typically 2% too large with Pr or Nd and 1 to 2% too small with Dy to Tm, against 0.5% too large with Y, La or Lu."], "values": {"volume_Å3_per_atom": 10.26, "density_g_per_cm3": 4.76, "formation_energy_eV_per_atom": -0.522, "band_gap_eV": 0.0, "magnetic_order_without_4f_moments": "none"}, "structure": {"cell": {"a": 4.156}, "sites": [["Pr", "1a", 0, 0, 0], ["B", "6f", 0.2003, 0.5, 0.5]], "relaxed_in": "LAK", "starting_structure": "a measured one from the Crystallography Open Database", "before_relaxation": {"space_group": "Pm-3m", "cell": {"a": 4.121}, "sites": [["Pr", "1a", 0, 0, 0], ["B", "6f", 0.207, 0.5, 0.5]]}}, "measured": ["Measured at an unlisted temperature: a = 4.121 Å (Wyckoff, The Structure of Crystals, supplement to the second edition, 1935; COD 5910067). Cells that old were often given in kX units, and so may be 0.2% too short. The relaxed volume is 2.6% larger. In the measured cell, the relaxed fractional coordinates put every atom within 0.03 Å of its measured place."], "notes_on_the_results": {"notes": ["Relaxed PrB₆: space group Pm-3m, 7 atoms in the primitive cell, 10.26 Å³ per atom, 4.76 g/cm³", "Neighbours: Pr has 24 B at 3.05 Å. B has 5 B (1 at 1.67 and 4 at 1.76 Å) and 4 Pr at 3.05 Å.", "Formation energy: −0.522 eV per atom, from double hcp Pr (space group P6_3/mmc, with weak antiferromagnetic 5d moments in LAK) and α-rhombohedral B (space group R-3m).", "Magnetism: no moments survive from a start with parallel spins. Pr's 4f moment is left out, since its 4f electrons are held in the core.", "Band gap (LAK): none, so it is a metal. The density of states at the Fermi level, averaged over about 0.1 eV, is 0.11 per eV per atom."]}, "run_times": {"this_calculation": ["VASP, LAK single point, 2 runs (7 atoms): 22 s (5×5×5 k-mesh, spin-polarised, light settings) and 29 s (686 k-points) on 4 vCPUs (AMD EPYC).", "The learned potential PET-OMat, finite-difference Hessian to precondition DFT's relaxation (7 atoms): 9 s on 4 vCPUs (AMD EPYC).", "VASP, LAK relaxation (7 atoms, 7×7×7 k-mesh, 3 steps): 60 s on 4 vCPUs (AMD EPYC).", "VASP, LAK single point with band energies (7 atoms, 686 k-points, bands at 78 k-points): 75 s on 4 vCPUs (AMD EPYC).", "Together these used 13 vCPU-minutes."]}}